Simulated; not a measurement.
{"formula": "SiB6", "space_group": "Pm-3m", "property": "relaxed structure and ground state", "method": {"name": "BEEF-vdW", "program": "VASP 6.6.1", "in_general": "The crystal is relaxed with density functional theory in VASP, a plane-wave PAW code, using BEEF-vdW, a nonlocal van der Waals functional that was trained on molecules, solids and surfaces, with spin. DFT starts from a learned potential's guess (PET-MAD or PET-OMat) where that lies near the starting structure, and from the starting structure too where the guess goes far. A few collinear magnetic orders are tried wherever a moment survives, and the relaxation keeps the starting symmetry unless such an order lowers it. All this is at 0 K, for perfectly ordered crystals, without zero-point energy, spin–orbit coupling or a Hubbard U. VASP gives the energies, forces and stresses, and our own optimiser moves the atoms and the cell, with the stress corrected for the finite cutoff."}, "caution": "Some of these results are doubtful; see the notes after them.", "values": {"volume_Å3_per_atom": 10.13, "density_g_per_cm3": 2.18, "formation_energy_eV_per_atom": 0.463, "band_gap_eV": 0.0, "magnetic_order": "none"}, "structure": {"cell": {"a": 4.14}, "sites": [["Si", "1a", 0, 0, 0], ["B", "6f", 0.1998, 0.5, 0.5]], "relaxed_in": "BEEF-vdW", "starting_structure": "a calculated one from the Materials Project", "before_relaxation": {"space_group": "Pm-3m", "cell": {"a": 4.134}, "sites": [["Si", "1a", 0, 0, 0], ["B", "6f", 0.2, 0.5, 0.5]]}}, "notes_on_the_results": {"notes": ["Relaxed SiB₆: space group Pm-3m, 7 atoms in the primitive cell, 10.13 Å³ per atom, 2.18 g/cm³", "Neighbours: Si has 24 B at 3.04 Å. B has 5 B (1 at 1.65 and 4 at 1.76 Å).", "Formation energy: 0.463 eV per atom, from Si (space group Fd-3m) and α-rhombohedral B (space group R-3m).", "Magnetism: no moments survive from a start with parallel spins.", "Band gap (BEEF-vdW): none, or under 0.05 eV, as the valence and conduction bands touch or nearly do. The density of states at the Fermi level, averaged over about 0.1 eV, is 0.02 per eV per atom."], "on_the_method": {"caveats": ["This cubic structure comes from an early report, and calculations find it mechanically unstable. Real SiB₆ is a far larger, disordered orthorhombic crystal."]}}, "run_times": {"this_calculation": ["The learned potential PET-MAD, first guess at the structure, which DFT may not use (7 atoms): 17 s on 4 vCPUs (AMD EPYC).", "VASP, BEEF-vdW single point (7 atoms, 54 k-points, spin-polarised, light settings): 14 s on 16 vCPUs (AMD EPYC).", "The learned potential PET-OMat, finite-difference Hessian to precondition DFT's relaxation, 3 runs (7 atoms): 9 to 13 s each on 4 vCPUs (AMD EPYC), summing to 32 s.", "VASP, BEEF-vdW relaxation, 3 runs (7 atoms, 3 steps): from 30 s (128 k-points) to 45 s (686 k-points) on 16 vCPUs (AMD EPYC), summing to 1.8 min.", "VASP, BEEF-vdW single point with band energies (7 atoms, 686 k-points, bands at 302 k-points): 64 s on 16 vCPUs (AMD EPYC).", "Together these used 53 vCPU-minutes."]}}